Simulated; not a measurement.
{"formula": "ZrNbO4", "space_group": "I4_1md", "property": "band gap", "method": {"name": "HSE06, without phonons or spin–orbit coupling", "program": "dft", "known_error": "In our one test on a magnet of a 4d or 5d metal HSE06's gap was about 2 eV wider than the measured one, and in 44 magnetic insulators of 3d metals it missed by 0.7 eV on average."}, "notes": ["The least direct gap is taken within one spin.", "HSE06's band edges were sought on its k-mesh, at points where the ground state's bands lie at or near their edges, and where its own levels pointed to a narrower gap. So a place that symmetry doesn't fix is usually taken from those bands, and is only rough.", "An atomic sphere holds only a third to three quarters of a 4d or 5d ion's spin.", "Coordinates of k are in the reciprocal axes of the conventional cell.", "The remaining notes are on the crystal's structure and ground state.", "Without a U, r²SCAN can turn an insulating oxide or halide with moments into a metal.", "r²SCAN can give a metal moments that are too large, or that the real one lacks, and can choose the wrong order."], "caution": "Some of these results are doubtful; see the notes after them.", "values": {"band_gap_eV": 0.84, "gap_type": "indirect", "valence_top_at": "zone-boundary point k = (0.5, 0, 0.5)", "conduction_bottom_at": "near k = (0.4, 0, 0)", "least_direct_gap_eV": 0.88, "least_direct_gap_at": "zone-boundary point k = (0.5, 0, 0.5)", "sizes_of_the_largest_moments_within_atomic_spheres_μB": {"Nb": 0.48}}, "structure": {"cell": {"a": 6.839, "c": 6.364}, "sites": [["Zr", "4a", 0, 0, 0], ["Nb", "4a", 0, 0, 0.4985], ["O", "8b", 0, 0.2996, 0.5155], ["O", "8b", 0, 0.305, 0.0009]], "relaxed_in": "r²SCAN", "starting_structure": "a calculated one from the Alexandria database"}, "ground_state": {"method": "r²SCAN", "program": "dft", "energy_above_hull_meV_per_atom": 95, "band_gap_eV": 0.0, "magnetic_order": "ferromagnetic"}, "notes_on_the_results": {"notes": ["Both edges belong to the majority spin.", "HSE06 can hold up moments and open a false gap in a compound of a 4d or 5d metal that is really a metal, as many ruthenates and molybdates are.", "The structure was relaxed as a metal's, since r²SCAN leaves it no gap.", "The remaining notes are on the crystal's structure and ground state.", "Another structure of this formula, one from the Materials Project in space group C2/c, lies 15 meV per atom below the crystal."]}, "run_times": {"this_property": ["HSE06 single point with band energies, 2 runs (12 atoms, 5×5×5 k-mesh, spin-polarised): 82 s (bands at 6 k-points) and 89 s (bands at 11 k-points) on 16 vCPUs (AMD EPYC).", "PBEsol+U single point, 2 runs (12 atoms, 3×3×3 k-mesh, spin-polarised): 7 to 8 s each on 4 vCPUs (AMD EPYC).", "PBEsol+U search for the lowest filling of the orbitals (12 atoms, 3×3×3 k-mesh, spin-polarised, light settings): 35 s on 4 vCPUs (AMD EPYC).", "HSE06 single point with band energies (12 atoms, 5×5×5 k-mesh, bands at 11 k-points, spin-polarised): 4.9 min on 16 vCPUs (AMD EPYC).", "Together these used 2.1 vCPU-hours."]}}